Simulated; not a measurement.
{"formula": "Ta3Cr3C", "space_group": "Fd-3m", "property": "surface energy and work function", "of": {"face": "(1 0 0)", "terminations": ["Cr2C2, with 2 Cr at 0.53 Å beneath it as cut", "2 Cr, with Ta at 0.24 Å beneath it as cut"]}, "method": {"name": "r²SCAN on a slab", "program": "dft", "known_error": "In our r²SCAN tests, work functions were 0.2 eV too low on average and up to 0.7 (37 faces of 16 crystals), and five elements' mean surface energies within 21% of measurement; compounds' are untested."}, "notes": ["The slab has no spin, so any moment that Cr would take up at the face is left out.", "The surface stress is rough: in our test on one face of a metal, it went from 0.8 to 1.9 N/m with the mesh and the thickness.", "The cut breaks 27.4 Ta–Cr (2.78 to 2.92 Å), 18.3 Ta–Ta (3.01 to 3.12 Å), 9.1 Cr–Cr (2.45 Å) and 9.1 Ta–C (2.17 Å) bonds per nm², for the two new faces together.", "The slab's two sides differ, so its energy and stress are their means, and any pair of numbers is in the order of the terminations.", "The slab is bare and stoichiometric. A learned potential (PET-OMat) chose its cut and starting positions, from which r²SCAN relaxed it, with its middle held. A reconstruction may have been missed, and no other thickness was tried.", "The values leave out spin–orbit coupling.", "The remaining notes are on the crystal's structure and ground state.", "r²SCAN puts the magnetic metals Cr, Fe and Co too low in energy beside many of their compounds, so one that has been made can seem unstable, most of all where that element is among its competing phases."], "values": {"mean_surface_energy_J_per_m2": 3.73, "work_function_eV": [4.55, 4.34], "mean_tensile_surface_stress_averaged_over_directions_N_per_m": 0.5, "outer_atoms_move_out_from_slab_middle_A": [{"Cr": -0.35, "C": -0.14}, {"Cr": -0.28}]}, "structure": {"origin_choice": 2, "cell": {"a": 11.453}, "sites": [["Ta", "48f", 0.4326, 0.125, 0.125], ["Cr", "16c", 0, 0, 0], ["Cr", "32e", 0.2038, 0.2038, 0.2038], ["C", "16d", 0.5, 0.5, 0.5]], "relaxed_in": "r²SCAN", "starting_structure": "a guess, made by putting other elements into a known structure and scaling its cell", "slab": {"atoms": 56, "thickness_A": 11.5, "surface_cell": {"a": 8.1, "b": 8.1, "gamma": 90.0}}}, "ground_state": {"method": "r²SCAN", "program": "dft", "energy_above_hull_meV_per_atom": 92, "magnetic_order": "none"}, "notes_on_the_results": {"notes": ["Another cut of this face gives 3.83 J/m², as the mean of its two sides.", "Another cut of this face gives 3.73 J/m²."]}, "run_times": {"this_property": ["The learned potential PET-OMat, first guess at the structure, which DFT may not use (28 atoms): 10 s on 4 vCPUs (AMD EPYC).", "The learned potential PET-OMat, screening and relaxations of candidate slabs, 4 runs: from 81 s (at most 112 atoms, 1 face) to 4.3 min (at most 112 atoms, 6 faces) on 16 vCPUs, summing to 12 min.", "r²SCAN relaxation in a fixed cell, 6 runs (cell with vacuum): from 35 s (56 atoms, 25 k-points, 6 steps) to 7.5 min (84 atoms, 20 k-points, 16 steps) on 16 vCPUs (AMD EPYC), summing to 16 min.", "r²SCAN single point, 9 runs: from 31 s (56 atoms, 49 k-points, cell with vacuum) to 2.8 min (84 atoms, 35 k-points, cell with vacuum) on 16 vCPUs, summing to 11 min.", "Together these used 10 vCPU-hours.", "These runs were for 6 cuts of its faces together."]}}